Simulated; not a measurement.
{"property": "adsorption energy beyond DFT", "adsorbate": "H2S", "adsorbate_name": "hydrogen sulfide", "adsorbate_formula": "H2S", "surface": "bare Cu₂O(111)", "series": ["Adsorption of the hydrides of Si, P, S and Cl on bare Cu₂O(111), changing the element", "Adsorption of H2S and the thiols, RSH, on bare Cu₂O(111), changing the group R", "Adsorption of H2S on bare oxides, changing the oxide"], "definition": "The energy of the slab with one adsorbate, less those of the relaxed clean slab and the free adsorbate, so that a negative one means binding. It has no zero-point, thermal or spin–orbit term.", "slab": "The slab was cut from the bulk crystal, with 4 trilayers, of which the lowest 2 are held. Its back is bare and relaxed. Its cell has 32 O and 64 Cu, and one adsorbate on one side, which is 0.81 per nm².", "structures": "A value beyond DFT is from single points on r²SCAN+rVV10's lattice and structures, and not at its own minimum. The structure with the adsorbate is the lowest found in which it stays whole, from poses that learned potentials proposed. Its S is bonded to 1 Cu of the surface.", "methods": {"RPA": "Exact exchange and the RPA's correlation on PBEsol's orbitals, with PAW, cutoffs of 570 eV for the orbitals and 200 eV for the response, and the DFT code's own corrections for that cutoff and for the mesh. It takes the whole slab, without spin, in a cell 22 Å high, with the Γ point, and the free adsorbate in a box. rSE adds renormalised single excitations.", "the functionals": "Plane-wave PAW DFT, with a dipole correction and Gaussian smearing of 0.01 eV, extrapolated to none. r²SCAN+rVV10 relaxed the slabs at a cutoff of 570 eV with the Γ point. rev-vdW-DF2, RPBE-D3, HSE06-D3 and ωB97M-V are self-consistent single points on those structures, at 510 eV (570 for ωB97M-V). D3 is the dftd3 library's, with zero damping for RPBE and Becke–Johnson damping for HSE06. The free adsorbate is in a box, at Γ. The DFT code's cutoffs are the middle of a smooth edge, and its single points have its search for lower electronic states. The slab's runs have no spin, and that with the adsorbate was tested for a magnetic state."}, "known_errors": {"beyond DFT": "Against 25 measured energies of small molecules on bare MgO, TiO₂ and ZnO, RPA+rSE erred by 0.15 eV (24%) on average, nearly all by binding too strongly, which met our marks; RPA erred by 0.09 eV (15%) on average, which met our marks; r²SCAN+rVV10 erred by 0.12 eV (20%) in the same cases. In 76 adsorptions on covalent faces, mostly weak ones (with a median of 0.4 eV), correcting a cluster to CCSD(T) moved RPA+rSE by 0.03 eV (6%) on average, and the RPA alone lay 0.09 eV (17%) from the result. In tests of convergence alone, a finer mesh or a higher response cutoff moved the RPA by 0.01 eV (1%) on average.", "the functionals": "Against 25 measured energies of small molecules on bare MgO, TiO₂ and ZnO, r²SCAN+rVV10 passed our check. It missed them by 0.12 eV on average (20% of their mean), always binding too strongly, and changes between like cases by 0.08 eV (23%). The other methods' errors in the energies were 9% in rev-vdW-DF2, 17% in RPBE-D3, 24% in HSE06-D3 and 19% in ωB97M-V. None of those adsorbates had S, so this case counts as unchecked. In 76 adsorptions of molecules on silicon and, less often, its oxide and nitride, mostly weak ones, the mean differences from our values corrected to CCSD(T) were 8% (0.05 eV) for r²SCAN+rVV10, 10% for rev-vdW-DF2, 12% for ωB97M-V, 15% for RPBE-D3 and 17% for HSE06-D3. In 70 random cases, two searches that were at least as thorough as this one differed by over 0.05 eV in five (by up to 1.2 eV, or about 50%), and in a sixth only one of them found a minimum with the molecule whole. So a lower structure is missed in a few per cent or more. In 25 cases, 1.3 to 2 times the area moved the energy by 0.02 eV on average (1%), and 0.19 at most. In 27 cases on nine crystalline faces, a slab half as thick again moved it by 0.01 eV on average (1%) and 0.08 at most, but on rutile TiO₂(110) the thickness moved it by up to 0.3 eV (12%)."}, "notes": ["This is the stoichiometric face, whose singly bonded Cu have sunk sideways, 1.6 Å from their sites, and move easily. A face without them may be more stable, and wasn't tried.", "The energies here count from a higher, metastable form."], "doubts": ["Some of these results are doubtful; see the notes after them."], "adsorption_energy_eV": {"RPA+rSE": -1.52, "RPA": -1.09, "r²SCAN+rVV10": -1.27, "rev-vdW-DF2": -1.2, "RPBE-D3": -1.27, "HSE06-D3": -1.35, "ωB97M-V": -1.3}, "agreement": "All the methods agree on the sign.", "parts_of_RPA+rSE_eV": {"without_correlation": -0.8, "RPA_correlation": -0.29, "single_excitations": -0.43}, "structure": {"about": "In Å, from the slab's nearest atom, with z along the outward normal.", "cell_ang": [[11.965, 0.0, 0.0], [-5.982, 10.362, 0.0], [0.0, 0.0, 26.0]], "adsorbate": ["S 0.11 -0.24 2.14", "H 0.27 1.05 2.52", "H 1.43 -0.51 2.23"], "nearest_atoms_of_the_slab": ["Cu 0.00 0.00 0.00", "O 2.91 -1.46 0.47", "O -0.43 3.14 0.81", "Cu 2.85 0.22 -0.21", "Cu 1.45 -2.30 -0.22", "Cu 1.14 2.67 0.05", "Cu -1.83 2.28 0.06", "Cu -1.80 -2.65 -0.16", "O 2.79 2.05 -0.46", "O -0.24 0.28 -1.82"]}, "notes_on_the_results": {"doubts": ["An atom of the slab more than 5 Å from the adsorbate moved by 1.1 Å, so the value may depend on the size of the cell."]}, "run_times": ["the RPA on PBEsol's orbitals, in the DFT code, 3 runs (3 to 99 atoms): 19 to 57 s each on one H200."]}